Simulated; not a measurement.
{"formula": "Cu2MgSiSeS3", "space_group": "Cm", "property": "point defect", "of": {"defect": "S vacancy", "site": ["S", "2a", 0.8867, 0, 0.7336]}, "method": {"name": "DD-RSH-CAM supercell at one k-point, with the atoms held where r²SCAN left them after a search in PBEsol, and corrected for its size", "program": "VASP 6.6.1, with our DFT code for the band gap and the permittivities, and pydefect 0.10.1 for the correction", "known_error": "Seven anion vacancies' levels were 0.2 eV from measured ones on average."}, "notes": ["Only the nearest neighbours are listed, so longer bonds may be left out.", "The remaining notes are on the crystal's structure and ground state.", "r²SCAN puts Cu's and Ag's filled d levels too high, so such a compound's gap is typically 0.6 to 1.1 eV too narrow, and can close."], "caution": "Some of these results are doubtful; see the notes after them.", "structure": {"cell": {"a": 7.73, "b": 7.718, "c": 6.441, "beta": 126.28}, "sites": [["Cu", "4b", 0, 0.236, 0], ["Mg", "2a", 0.4921, 0, 0.4727], ["Si", "2a", 0.9837, 0, 0.4826], ["Se", "2a", 0.3494, 0, 0.746], ["S", "2a", 0.8867, 0, 0.7336], ["S", "4b", 0.3639, 0.2769, 0.234]], "relaxed_in": "r²SCAN", "starting_structure": "a calculated one from the Open Quantum Materials Database"}, "values": {"host_band_gap_eV": 3.37, "stable_charges": [2, 0, -1, -2], "transition_levels": [{"charges": "+2/0", "above_valence_band_eV": 0.84, "below_conduction_band_eV": 2.53}, {"charges": "0/-1", "above_valence_band_eV": 2.72, "below_conduction_band_eV": 0.65}, {"charges": "-1/-2", "above_valence_band_eV": 2.86, "below_conduction_band_eV": 0.51}]}, "ground_state": {"method": "r²SCAN", "program": "our DFT code", "energy_above_hull_meV_per_atom": 15, "magnetic_order": "none"}, "notes_on_the_results": {"notes": ["Charges from +2 to −2 were calculated, in a supercell of 48 atoms whose images lie 10.1 Å apart. There, at one mean-value k-point, away from Γ, VASP relaxed 14 defect structures with PBEsol, and then, with r²SCAN, the best at each charge that the defect held. A relaxation stops, often at its first step in the second functional, once it is predicted to gain under 4 meV more in the first or 8 meV in the second, and that gain is counted. One that runs out of steps may have up to 50 meV left. The size correction (after Kumagai and Oba) uses a static permittivity of 8.4 to 8.6 by axis. Of two sites it is on the one that is lowest at a charge of +2, by 0.31 eV in PBEsol. Its other charges were started only there, and on another site its levels may differ.", "VASP then ran DD-RSH-CAM on five of the defect's structures and on the perfect cell, with the atoms held. Those are the states that were stable in r²SCAN or might become so, and the hybrid hasn't tested any other charge. The valence-band top is the perfect cell's highest level, moved by r²SCAN's step from its k-point to the true top, and the gap of 3.4 eV is DD-RSH-CAM's by our DFT code. DD-RSH-CAM's share of exact exchange falls from 100% at short range to 16% at long range, which is the inverse of the crystal's electronic permittivity, and is half way between at 0.4 Å. In our tests DD-RSH-CAM gives Cu₂O its measured gap, but makes those of CuCl, CuBr and CuI 0.5 to 0.8 eV too wide.", "As the Fermi level rises through the gap, the defect's charge goes from +2 to 0, then −1, then −2. (+2/0) lies 0.84 eV above the valence-band top and 2.53 eV below the conduction-band bottom. It takes more than one electron at once (negative U), and there the charge +1 lies 0.45 eV higher. (0/−1) lies 2.72 eV above the valence-band top and 0.65 eV below the conduction-band bottom. (−1/−2) lies 2.86 eV above the valence-band top and 0.51 eV below the conduction-band bottom.", "Counting from the valence-band top, the study from r²SCAN's energies, in HSE06's gap of 2.7 eV, has (+2/0) at 0.58 eV; (0/−2) at 2.23 eV. That puts (+2/0) 2.11 eV and (0/−2) 0.45 eV below HSE06's conduction-band bottom.", "At a charge of +2, one Si atom nearby moves 1.0 Å away from the site, and then has 2 S at 2.10 Å and 1 Se at 2.25 Å. At a charge of 0, its nearest Si (at first 2.15 Å away) moves about 0.3 Å inwards, its 2 nearest Cu (at first 2.29 Å away) move about 0.6 Å outwards, and its nearest Mg (at first 2.46 Å away) moves about 0.4 Å inwards. At a charge of −1, with one unpaired electron and 53% of the atoms' spin on two Cu and one Si, its nearest Si (at first 2.15 Å away) moves about 0.25 Å inwards, its 2 nearest Cu (at first 2.29 Å away) move about 0.45 Å inwards, and its nearest Mg (at first 2.46 Å away) moves about 0.7 Å inwards. At a charge of −2, one Mg atom nearby moves 1.0 Å towards the site, and then has 2 S at 2.72 to 2.75 Å, 1 Si at 2.73 Å, 2 Cu at 2.79 Å and 1 Se at 2.96 Å.", "At a charge of +2, DD-RSH-CAM leaves a force of 0.9 eV/Å, net of any in the perfect cell, on an atom, so that state might gain up to some tenths of an eV by relaxing.", "The charge −1 is stable by only 0.07 eV, which is within this method's error, so it may not be stable at all."]}, "run_times": {"this_property": ["Our DFT code, r²SCAN DFPT permittivity and Born charges with their ground state (8 atoms, 100 k-points, further k-points of its own for the field's response): 33 s on 16 vCPUs (AMD EPYC).", "Our DFT code, RPA@r²SCAN dielectric matrix at one q-point with its ground state (8 atoms, 4 k-points, 646 empty bands, 150 eV screening cutoff): 18 s on 16 vCPUs (AMD EPYC).", "Our DFT code, DD-RSH-CAM single point (8 atoms, 60 k-points): 59 s on 16 vCPUs (AMD EPYC).", "Our DFT code, DD-RSH-CAM's screened stand-in single point with band energies (8 atoms, 60 k-points, bands at 3 k-points): 82 s on 16 vCPUs (AMD EPYC).", "Our DFT code, r²SCAN single point (8 atoms, 60 k-points): 10 s on 4 vCPUs (AMD EPYC).", "Our DFT code, HSE06 single point with band energies (8 atoms, 60 k-points, bands at 3 k-points): 53 s on 16 vCPUs (AMD EPYC).", "Our DFT code, r²SCAN single point with band energies (8 atoms, 128 k-points, bands at 4 k-points): 16 s on 4 vCPUs (AMD EPYC).", "Our DFT code, r²SCAN DFPT Γ-point phonons, permittivity and Born charges with their ground state (8 atoms, 100 k-points, further k-points of its own for the field's response): 38 s on 16 vCPUs (AMD EPYC).", "pydefect, finite-size charge corrections, 19 runs: 2 to 3 s each on 4 vCPUs (AMD EPYC), summing to 44 s.", "Its runs, timed or not, include those on the perfect crystal, and the semilocal search for the defect's structures."]}}